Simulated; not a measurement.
{"formula": "Zr2Zn3Al", "space_group": "Fmmm", "property": "electric field gradients and quadrupole couplings", "method": {"name": "r²SCAN", "program": "dft", "known_error": "In our tests on 74 crystals, 83 quadrupole couplings of various elements lay typically 10% from the measured ones, and within 25% four times in five, though small ones can be far off."}, "notes": ["The gradients are for atoms at rest. Vzz is the tensor's principal value of largest size. A coupling is the size of eQVzz/h, for the isotope's tabulated quadrupole moment Q (Stone, IAEA, INDC(NDS)-0833, 2021). A site's number counts its element's sites in the structure's order."], "caution": "Some of these results are doubtful; see the notes after them.", "structure": {"cell": {"a": 6.474, "b": 8.595, "c": 14.882}, "sites": [["Zr", "8f", 0.25, 0.25, 0.25], ["Zr", "8g", 0.2473, 0, 0], ["Zn", "8i", 0, 0, 0.1656], ["Zn", "16m", 0, 0.2485, 0.0827], ["Al", "8i", 0, 0, 0.3337]], "relaxed_in": "r²SCAN", "starting_structure": "a guess, made by putting other elements into a known structure and scaling its cell"}, "values": {"sites": {"Zr1": {"Vzz_1e21_V_per_m2": -11.7, "asymmetry": 0.01, "isotope": "91Zr", "quadrupole_coupling_size_MHz": 49.8, "highest_NQR_line_MHz": 14.9}, "Zr2": {"Vzz_1e21_V_per_m2": -12.2, "asymmetry": 0.0, "isotope": "91Zr", "quadrupole_coupling_size_MHz": 51.8, "highest_NQR_line_MHz": 15.6}, "Zn1": {"Vzz_1e21_V_per_m2": 4.19, "asymmetry": 0.06, "isotope": "67Zn", "quadrupole_coupling_size_MHz": 12.4, "highest_NQR_line_MHz": 3.71}, "Zn2": {"Vzz_1e21_V_per_m2": 4.48, "asymmetry": 0.05, "isotope": "67Zn", "quadrupole_coupling_size_MHz": 13.2, "highest_NQR_line_MHz": 3.96}, "Al": {"Vzz_1e21_V_per_m2": 2.24, "asymmetry": 0.01, "Vzz_axis": "along a", "isotope": "27Al", "quadrupole_coupling_size_MHz": 7.94, "highest_NQR_line_MHz": 2.38}}}, "ground_state": {"method": "r²SCAN", "program": "dft", "energy_above_hull_meV_per_atom": 14, "magnetic_order": "none"}, "notes_on_the_results": {"notes": ["By Löwdin's projections, Al's p orbital along the axis of Vzz holds 0.99 electrons, and the two across it 1.06 each on average. These counts move charge from anions to cations, so they compare only between sites with like neighbours, and to about 0.03 electron. In our tests an imbalance of under 0.2 electron followed the gradient poorly.", "At Zr1, Zr2, Zn1 and Zn2, a coarser mesh of k-points may change the gradient by up to a quarter, or by 0.04 × 10²¹ V/m² where it is small."]}, "run_times": {"this_property": ["r²SCAN single point with electric field gradients, 2 runs (12 atoms): 17 s (504 k-points) and 18 s (1,024 k-points) on 16 vCPUs (Intel Xeon).", "r²SCAN single point (12 atoms, 504 k-points): 18 s on 16 vCPUs (Intel Xeon).", "Together these used 14 vCPU-minutes."]}}